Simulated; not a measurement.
{"formula": "Ag2S", "space_group": "Cmcm", "property": "large polarons", "method": {"name": "r²SCAN, by Fröhlich's model and Feynman's solution of it, from the band masses, the Born charges and the vibrations at Γ", "program": "dft", "known_error": "In our tests on six simple semiconductors and halides, the electrons' coupling lay within 20% of the value that follows from measurements in five (listed by Devreese, arXiv:cond-mat/0004497) and was half of it in CuCl (whose measured phonon we took from memory), and holes, edges of d or f bands and compounds of Pb, Bi or Po weren't tested."}, "notes": ["Masses are in electron masses, at the polar phonons' energy from each band edge, and α is the Fröhlich coupling. The model leaves out short-range forces, which can trap a carrier whatever its α.", "Here k is in the reciprocal vectors of the cell that is given.", "The remaining notes are on the crystal's structure and ground state.", "r²SCAN puts Cu's and Ag's filled d levels too high, so such a compound's gap is typically 0.6 to 1.1 eV too narrow, and can close."], "caution": "Some of these results are doubtful; see the notes after them.", "values": {"electron_frohlich_coupling": null, "electron_polaron_binding_meV": null, "electron_polaron_mass_m_e": null, "hole_frohlich_coupling": null, "hole_polaron_binding_meV": null, "hole_polaron_mass_m_e": null, "mean_longitudinal_polar_phonon_meV": null}, "structure": {"cell": {"a": 4.761, "b": 6.962, "c": 7.379}, "sites": [["Ag", "4a", 0, 0, 0], ["Ag", "4c", 0, 0.3869, 0.25], ["S", "4c", 0, 0.775, 0.25]], "relaxed_in": "r²SCAN", "starting_structure": "a calculated one from the Materials Project"}, "ground_state": {"method": "r²SCAN", "program": "dft", "energy_above_hull_meV_per_atom": 0, "magnetic_order": "none"}, "notes_on_the_results": {"notes": ["A polar vibration is so soft that the coupling depends on small errors in the forces. The lowest polar one lies at 33 cm⁻¹, and its kinetic energy is 100% Ag. Adding (2.5 meV)² to the square of each vibration's energy changes the coupling by more than our limit of 8%.", "ε∞ is 8.25 and ε₀ is 12.1, and 1/ε∞ − 1/ε₀, as a mean over directions, is 0.0386. The longitudinal polar modes that screen most lie between 6 and 37 meV. One mean stands for them only roughly. Of all this, only ε∞ counts as a value.", "Electrons, at a point near k = (0, 0.09, 0): the conductivity mass is 0.28, and α uses ⟨√m⟩² = 0.30. Summed over the polar modes, α is 0.71, and with a mean phonon of 15 meV the length √(ħ/2mω) is 29.1 Å. The polaron is bound by 10.6 meV, and its mass is 0.32. None of these numbers for the electrons counts as a value, since they rest on that soft vibration.", "Holes, at the zone-boundary point k = (0.5, 0.5, 0): the conductivity mass is 0.58, and α uses ⟨√m⟩² = 1.1. Summed over the polar modes, α is 1.35, and with a mean phonon of 15 meV the length √(ħ/2mω) is 15.0 Å. The polaron is bound by 20.3 meV, and its mass is 0.90. With the band's anisotropy, the coupling is taken to add to the polaron's mass as α = 2.30 would in a round band. By direction and band, the masses run from about 0.20 to 11 or more, so one mass stands for them only roughly. Another valley at Γ, 0.10 eV further from the gap, is left out. None of these numbers for the holes counts as a value, since they rest on that soft vibration.", "With so narrow a calculated gap, ε∞ and a light band's mass can be far off, and the polarons' values with them.", "The remaining notes are on the crystal's structure and ground state.", "The crystal's relaxation began in space group P2_1/c with 12 atoms in the primitive cell, and ended within 0.03 Å of the higher symmetry of space group Cmcm.", "Only estimates put some other structures of this formula higher, so one may still be lower. They rest partly on a stored DFT result in the DFT code's r²SCAN+rVV10, shifted by a fit to the scale of the DFT code's r²SCAN, and partly on a structure that a learned potential relaxed, and DFT didn't."]}, "run_times": {"this_property": ["r²SCAN DFPT Γ-point phonons, permittivity and Born charges with their ground state (6 atoms, 144 k-points, 600-point k-mesh for the density and further k-points of its own for the field's response): 44 s on 16 vCPUs (AMD EPYC).", "r²SCAN single point with band energies, 5 runs (6 atoms, 96 k-points): from 6 s (bands at 4 k-points) to 13 s (bands at 106 k-points) on 4 vCPUs (AMD EPYC), summing to 45 s.", "Together these used 15 vCPU-minutes."]}}